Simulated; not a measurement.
{"formula": "Ag3BiS3", "space_group": "R3c", "property": "relaxed structure and formation energy", "method": {"name": "r²SCAN", "program": "dft", "known_error": "On compounds other than oxides and halides in our tests, it missed measured formation enthalpies by 0.06 eV per atom and volumes by 1.6% on average. Its competing phases and elements may have used any of our builds. Put on one zero, their energies agreed within 0.13 meV per atom in nine of ten, but about one magnetic run in fifty ended in another state."}, "notes": ["The values with spin–orbit coupling rest on a further run, with no atom moved. All the others leave it out. In our tests on four compounds of Pb, formation energies lay 0.12 eV per atom below measured enthalpies on average without the coupling, and 0.03 below with it.", "The hull is built from a list of measured and predicted phases of these elements, in the same method. Most of those were relaxed by a learned potential and then loosely by DFT, which in a few left the potential's cell as it was.", "In our tests the cohesive energies of 22 transition metals missed by 0.4 eV per atom on average, and a compound carries its elements' errors in proportion.", "Without spin–orbit coupling, which lowers free atoms of Tl, Pb, Bi and Po, the cohesive energy is too high.", "The formation energy is relative to fcc Ag, rhombohedral Bi and orthorhombic S₈.", "r²SCAN puts Cu's and Ag's filled d levels too high, so such a compound's gap is typically 0.6 to 1.1 eV too narrow, and can close.", "With spin–orbit coupling a gap in r²SCAN is usually too narrow, so it needn't be nearer the real one than the gap without."], "caution": "Some of these results are doubtful; see the notes after them.", "structure": {"cell": {"a": 11.272, "c": 8.706}, "sites": [["Ag", "18b", 0.0329, 0.4004, 0], ["Bi", "6a", 0, 0, 0.1533], ["S", "18b", 0.2253, 0.1202, 0.4959]], "relaxed_in": "r²SCAN", "before_relaxation": {"source": "a calculated one, made by putting other elements into a structure from the Materials Project or the Crystallography Open Database and relaxing it with the learned potential PET-OMat", "space_group": "R3c", "cell": {"a": 11.998, "c": 8.145}, "sites": [["Ag", "18b", 0.0263, 0.4357, 0], ["Bi", "6a", 0, 0, 0.1319], ["S", "18b", 0.2137, 0.0974, 0.4579]]}}, "values": {"formation_energy_eV_per_atom": -0.22, "energy_above_hull_meV_per_atom": 16, "cohesive_energy_eV_per_atom": 3.04, "band_gap_eV": 1.12, "gap_is_direct": false, "least_direct_gap_eV": 1.66, "density_g_per_cm3": 6.54, "volume_Å3_per_atom": 22.81, "magnetic_order": "none", "formation_energy_with_spin_orbit_eV_per_atom": -0.185, "band_gap_with_spin_orbit_eV": 0.78, "least_direct_gap_with_spin_orbit_eV": 1.18, "dimensions_of_bonding": 3, "is_polar": true, "nearest_neighbours_Å": {"Ag–S": 2.46, "Bi–S": 2.59}, "neighbours": {"Ag": "3 S (2 at 2.46 and 1 at 2.74 Å) and 2 Ag at 3.12 Å [AgS₃, flat, with angles of 99, 102 and 158°]", "Bi": "3 S at 2.59 Å [BiS₃ trigonal pyramid]", "S": "3 Ag (2 at 2.46 and 1 at 2.74 Å) and 1 Bi at 2.59 Å"}, "shortest_distances_of_other_pairs_Å": {"Ag–Bi": 3.57}, "lowest_mixture_of_other_formulas": [{"formula": "AgBiS2", "space_group": "P3_121", "share_of_atoms": 0.571, "formation_energy_eV_per_atom": -0.32, "structure_is_from": "our own calculations"}, {"formula": "Ag2S", "space_group": "Cmcm", "share_of_atoms": 0.429, "formation_energy_eV_per_atom": -0.125, "structure_is_from": "the Materials Project"}], "energy_above_that_mixture_meV_per_atom": 16}, "notes_on_the_results": {"notes": ["DFT reaches this structure both by itself and after a learned potential has taken the relaxation's first steps. Its relaxation looked for no distortion of lower symmetry, except any that an order of spins or orbitals brings. A separate calculation of its harmonic phonons, in the same method, gave an imaginary mode. That may mean that the crystal would distort at 0 K. These values are for the structure as given.", "The crystal's relaxation moved far from the starting structure.", "Through its 3 S, Ag shares corners with 6 Ag (Ag–S–Ag 79 to 128°) and 3 Bi. Through its 3 S, Bi shares corners with 9 Ag.", "Another structure of this formula, one built by analogy with a form of Ag₃SbS₃, in space group P2_1/c, lies 11 meV per atom below the crystal. That structure has a formation energy of −0.232 eV per atom and 22.4 Å³ per atom, and is listed with 28 atoms in its primitive cell. On its own mesh of k-points, that structure's gap is 1.4 eV in r²SCAN.", "No moments survive from a start with parallel spins.", "The band gap is indirect, from Γ to the zone-boundary point k = (0.5, 0.5, 0). The least direct gap lies at a point near k = (0.27, 0.01, 0.06). Here k is in the reciprocal axes of the conventional cell."]}, "run_times": {"relaxation_and_ground_state": ["The learned potential PET-MAD, first guess at the structure, which DFT may not use (14 atoms): 13 s on 4 vCPUs (AMD EPYC).", "r²SCAN single point, 4 runs (14 atoms): from 8 s (3×3×3 k-mesh) to 21 s (175 k-points) on 4 vCPUs (AMD EPYC), summing to 61 s.", "r²SCAN relaxation, 3 runs (14 atoms): from 8 s (3×3×3 k-mesh, 2 steps) to 28 s (28 k-points, 6 steps) on 4 vCPUs (AMD EPYC), summing to 57 s.", "r²SCAN single point with band energies, 4 runs (14 atoms, 28 k-points): from 12 s (bands at 15 k-points) to 25 s (bands at 40 k-points) on 4 vCPUs (AMD EPYC), summing to 71 s.", "r²SCAN+SOC single point with band energies, 2 runs (14 atoms, 3×3×3 k-mesh): 15 s (bands at 11 k-points) and 18 s (with a search for the band edges over many further k-points) on 16 vCPUs (AMD EPYC).", "Together these used 22 vCPU-minutes."]}}